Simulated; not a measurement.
{"formula": "YbTe", "space_group": "Fm-3m", "property": "relaxed structure and ground state", "method": {"name": "LAK", "program": "VASP 6.6.1", "in_general": "The crystal is relaxed with density functional theory in VASP, a plane-wave PAW code, using LAK, a meta-GGA functional, with spin. DFT starts from a learned potential's guess (PET-MAD or PET-OMat) where that lies near the starting structure, and from the starting structure too where the guess goes far. A few collinear magnetic orders are tried wherever a moment survives, and the relaxation keeps the starting symmetry unless such an order lowers it. All this is at 0 K, for perfectly ordered crystals, without zero-point energy, spin–orbit coupling, a Hubbard U or long-range dispersion forces. VASP gives the energies, forces and stresses, and our own optimiser moves the atoms and the cell, with the stress corrected for the finite cutoff."}, "caution": "Some of these results are doubtful; see the notes after them.", "values": {"volume_Å3_per_atom": 32.46, "density_g_per_cm3": 7.69, "formation_energy_eV_per_atom": -1.625, "band_gap_eV": 0.0, "magnetic_order": "none"}, "structure": {"cell": {"a": 6.38}, "sites": [["Yb", "4a", 0, 0, 0], ["Te", "4b", 0.5, 0.5, 0.5]], "relaxed_in": "LAK", "starting_structure": "a measured one from the Crystallography Open Database", "before_relaxation": {"space_group": "Fm-3m", "cell": {"a": 6.366}, "sites": [["Yb", "4a", 0, 0, 0], ["Te", "4b", 0.5, 0.5, 0.5]]}}, "measured": ["Measured at an unlisted temperature: a = 6.366 Å (Colloques Internationaux du Centre National de la Recherche Scientifique 157, 397, 1967; COD 1540129). The relaxed volume is 0.7% larger."], "notes_on_the_results": {"notes": ["Relaxed YbTe: space group Fm-3m, 2 atoms in the primitive cell, 32.46 Å³ per atom, 7.69 g/cm³", "Neighbours: Yb has 6 Te at 3.19 Å [YbTe₆ octahedron]. Te has 6 Yb at 3.19 Å.", "Formation energy: −1.625 eV per atom, from fcc Yb (space group Fm-3m) and trigonal Te (space group P3_121).", "Magnetism: no moments. No lower state came from starting with parallel spins.", "Band gap (LAK): none, as the valence and conduction bands overlap, by at least 0.12 eV. The density of states at the Fermi level, averaged over about 0.1 eV, is 0.31 per eV per atom. But LAK puts ytterbium's filled 4f states too high, which often closes a gap. The electrons here nearly fill whole bands, so the real crystal may well be a semiconductor."], "on_the_method": {"caveats": ["The density of states at the Fermi level, averaged over about 0.1 eV, is 0.31 per eV per atom. But LAK puts ytterbium's filled 4f states too high, which often closes a gap."]}}, "run_times": {"this_calculation": ["VASP, LAK single point, 3 runs (2 atoms, light settings): from 44 s (9×9×9 k-mesh) to 84 s (9×9×9 k-mesh, spin-polarised) on 4 vCPUs (AMD EPYC), summing to 3.2 min.", "The learned potential PET-OMat, finite-difference Hessian to precondition DFT's relaxation, 2 runs (2 atoms): 7 to 9 s each on 4 vCPUs (AMD EPYC).", "VASP, LAK relaxation, 2 runs (2 atoms, 3 steps): 4.0 min (9×9×9 k-mesh) and 5.0 min (12×12×12 k-mesh) on 4 vCPUs (AMD EPYC).", "VASP, LAK single point with band energies (2 atoms, 9×9×9 k-mesh, bands at 72 k-points): 2.0 min on 4 vCPUs (AMD EPYC).", "Together these used 58 vCPU-minutes."]}}